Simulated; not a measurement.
{"formula": "C14H14S2", "space_group": "P2_1", "property": "relaxed structure and formation energy", "method": {"name": "r²SCAN+rVV10", "program": "dft", "known_error": "On molecular and organic crystals with hydrogen in our tests, none with a Hubbard U, it put 14 formation energies 0.1 eV per atom below their measured enthalpies, and made volumes 5% too small, on average. Its competing phases and elements may have used any of our builds. Put on one zero, their energies agreed within 0.13 meV per atom in nine of ten, but about one magnetic run in fifty ended in another state."}, "notes": ["The hull is built from a list of measured and predicted phases of these elements, in the same method. Most of those were relaxed by a learned potential and then loosely by DFT, which in a few left the potential's cell as it was.", "The formation energy leaves out zero-point energy, which matters with so much hydrogen.", "The cohesive energy is relative to free atoms, and not to free molecules.", "An organic compound can lie far above the hull and still keep, since its bonds change only over high barriers.", "The groups are judged by their atoms' distances, and leave out bonds to metals.", "A label such as C1 counts that element's sites, in the structure's order.", "The formation energy is relative to graphite, H₂ molecules and orthorhombic S₈.", "Our list of phases has no other structure of this formula, so none was compared.", "In a crystal of molecules, the gap in r²SCAN+rVV10 was typically 35 to 45% narrower than by G₀W₀ in our tests."], "structure": {"cell": {"a": 7.353, "b": 5.654, "c": 14.558, "beta": 93.32}, "sites": [["C", "2a", 0.0186, 0, 0.4156], ["C", "2a", 0.0316, 0.0735, 0.6768], ["C", "2a", 0.1368, 0.6299, 0.3662], ["C", "2a", 0.1504, 0.4461, 0.6263], ["C", "2a", 0.1359, 0.0808, 0.1777], ["C", "2a", 0.1652, 0.844, 0.4123], ["C", "2a", 0.1753, 0.2322, 0.6734], ["C", "2a", 0.167, 0.1988, 0.0132], ["C", "2a", 0.1976, 0.0324, 0.0833], ["C", "2a", 0.2205, 0.1574, 0.9248], ["C", "2a", 0.2842, 0.8214, 0.0621], ["C", "2a", 0.3095, 0.9474, 0.9056], ["C", "2a", 0.3465, 0.9104, 0.4571], ["C", "2a", 0.341, 0.778, 0.9743], ["H", "2a", 0.037, 0.1667, 0.4518], ["H", "2a", -0.0077, 0.1325, 0.1747], ["H", "2a", 0.0511, 0.907, 0.7127], ["H", "2a", 0.0978, 0.3629, 0.0278], ["H", "2a", 0.1528, 0.9265, 0.2222], ["H", "2a", 0.1953, 0.2891, 0.8714], ["H", "2a", 0.2134, 0.2269, 0.21], ["H", "2a", 0.2485, 0.5049, 0.3632], ["H", "2a", 0.262, 0.5711, 0.6234], ["H", "2a", 0.3087, 0.688, 0.1151], ["H", "2a", 0.3336, 0.9631, 0.5288], ["H", "2a", 0.4038, 0.062, 0.4219], ["H", "2a", 0.4114, 0.6147, 0.9598], ["H", "2a", 0.4438, 0.7658, 0.455], ["S", "2a", 0.3876, 0.8745, 0.7955], ["S", "2a", 0.3971, 0.1839, 0.7262]], "relaxed_in": "r²SCAN+rVV10", "before_relaxation": {"source": "a measured one from the Crystallography Open Database", "space_group": "P2_1", "cell": {"a": 7.616, "b": 5.726, "c": 14.751, "beta": 94.88}, "sites": [["C", "2a", 0.0146, 0, 0.4151], ["C", "2a", 0.0227, 0.0833, 0.6792], ["C", "2a", 0.1401, 0.65, 0.3627], ["C", "2a", 0.1482, 0.4374, 0.626], ["C", "2a", 0.1599, 0.098, 0.1744], ["C", "2a", 0.1618, 0.8587, 0.4099], ["C", "2a", 0.1667, 0.2282, 0.6738], ["C", "2a", 0.1711, 0.1999, 0.009], ["C", "2a", 0.2097, 0.0437, 0.08], ["C", "2a", 0.2157, 0.1534, 0.9216], ["C", "2a", 0.2941, 0.8361, 0.0606], ["C", "2a", 0.3024, 0.9467, 0.9046], ["C", "2a", 0.3376, 0.9341, 0.4543], ["C", "2a", 0.341, 0.7879, 0.9742], ["H", "2a", 0.0262, 0.143, 0.4477], ["H", "2a", 0.0351, 0.1415, 0.1716], ["H", "2a", 0.0349, 0.9394, 0.7112], ["H", "2a", 0.1128, 0.342, 0.0207], ["H", "2a", 0.1802, 0.96, 0.2132], ["H", "2a", 0.1872, 0.2619, 0.8739], ["H", "2a", 0.232, 0.2279, 0.1998], ["H", "2a", 0.2388, 0.5501, 0.3588], ["H", "2a", 0.2471, 0.5367, 0.6217], ["H", "2a", 0.3199, 0.7254, 0.1078], ["H", "2a", 0.3245, 0.9808, 0.5173], ["H", "2a", 0.3817, 0.0666, 0.4208], ["H", "2a", 0.3996, 0.646, 0.9626], ["H", "2a", 0.4211, 0.804, 0.4538], ["S", "2a", 0.3658, 0.8652, 0.7953], ["S", "2a", 0.3828, 0.168, 0.7254]]}}, "values": {"formation_energy_eV_per_atom": -0.027, "energy_above_hull_meV_per_atom": 123, "cohesive_energy_eV_per_atom": 4.92, "band_gap_eV": 3.77, "gap_is_direct": true, "least_direct_gap_eV": 3.77, "density_g_per_cm3": 1.35, "volume_Å3_per_atom": 10.07, "magnetic_order": "none", "covalent_groups_of_non_metals_per_formula_unit": {"C14H14S2": 1}, "dimensions_of_bonding": 0, "is_polar": true, "nearest_neighbours_Å": {"C–H": 1.08, "C–C": 1.39, "C–S": 1.78}, "neighbours": {"C1, C2, C3, C4, C8, C10, C11 and C14": "1 H at 1.08 to 1.09 Å and 2 C at 1.39 to 1.40 Å (C–C–C 119 to 121°)", "C5 and C13": "3 H at 1.09 to 1.10 Å and 1 C at 1.50 Å", "C6 and C9": "3 C at 1.39 to 1.50 Å", "C7 and C12": "2 C at 1.39 to 1.40 Å (120° apart) and 1 S at 1.78 Å", "H1, H2, H3, H4, H5, H6, H7, H8, H9, H10, H11, H12, H13 and H14": "1 C at 1.08 to 1.10 Å", "S1 and S2": "1 C at 1.78 Å and 1 S at 2.02 Å (C–S–S 106 to 107°)"}, "lowest_mixture_of_other_formulas": [{"formula": "CH4", "space_group": "I-43m", "share_of_atoms": 0.583, "formation_energy_eV_per_atom": -0.258, "structure_is_from": "the Materials Project"}, {"formula": "C", "share_of_atoms": 0.35}, {"formula": "S", "share_of_atoms": 0.067}], "energy_above_that_mixture_meV_per_atom": 123}, "measured": ["Measured at 180 K: a = 7.616 Å, b = 5.726 Å, c = 14.751 Å and β = 94.88° (Belenguer et al., Chemical Science, 2011; COD 1515441). The relaxed volume is 5.7% smaller. In the measured cell, the relaxed fractional coordinates put every atom but H within 0.21 Å of its measured place, and every H within 0.34 Å. A measured place of H is often rough, above all where it was found with X-rays, which hardly see H and put it too near the atom that it is bonded to."], "notes_on_the_results": {"notes": ["DFT reaches this structure both by itself and after a learned potential has taken the relaxation's first steps. No distortion of lower symmetry was looked for, except any that an order of spins or orbitals brings, so the crystal may be unstable against one.", "Its volume ends 6% smaller than in the measured structure from which it began. The calculation leaves out thermal and zero-point expansion.", "The strongest bonds, judged by their lengths, form separate C₁₄H₁₄S₂ groups, and the shortest contact between those is H–H at 2.29 Å. Between atoms other than H it is C–C at 3.50 Å.", "No moments survive from a start with parallel spins.", "The band gap is direct, at a point near k = (0.5, 0.4, 0). The valence bands are as high at the zone-boundary point k = (0.5, 0.5, −0.5), to within 0.01 eV. The conduction bands are as low at the zone-boundary point k = (0, 0, 0.5), to within 0.01 eV. Here k is in the reciprocal axes of the conventional cell."]}, "run_times": {"relaxation_and_ground_state": ["The learned potential PET-MAD, first guess at the structure, which DFT may not use (60 atoms): 42 s on 4 vCPUs (AMD EPYC).", "r²SCAN+rVV10 single point, 2 runs (60 atoms, 18 k-points, spin-polarised): 11 to 20 s each on 16 vCPUs (AMD EPYC).", "r²SCAN+rVV10 relaxation, 4 runs (60 atoms): from 11 s (12 k-points, 6 steps) to 28 s (18 k-points, 14 steps) on 16 vCPUs, summing to 91 s.", "r²SCAN+rVV10 single point with band energies, 2 runs (60 atoms, 18 k-points): 22 s (bands at 44 k-points) and 24 s (bands at 42 k-points) on 16 vCPUs (AMD EPYC).", "Together these used 48 vCPU-minutes."]}}